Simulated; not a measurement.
{"formula": "RbAcSe2", "space_group": "R-3m", "property": "spin–orbit splittings at the band edges", "method": {"name": "r²SCAN with spin–orbit coupling", "program": "dft", "known_error": "In our tests on 11 semiconductors with no atom heavier than tellurium, r²SCAN's split-off energies were typically 5% under the measured ones (in Carrier and Wei, arXiv:cond-mat/0403409), while its gaps are usually too narrow, and its spin splittings have had only one test against measurement (Sakano et al., arXiv:1205.3005)."}, "notes": ["The bands, and so the gap, were made self-consistent with spin–orbit coupling, with no atom moved.", "The crystal has an inversion, which with time reversal keeps every level twofold, so no band's spins are split.", "Coordinates of k are in the reciprocal axes of the conventional cell.", "The remaining notes are on the crystal's structure and ground state.", "The gap in r²SCAN+rVV10 is typically 20 to 30% too narrow, by our tests.", "With spin–orbit coupling a gap in r²SCAN+rVV10 is usually too narrow, so it needn't be nearer the real one than the gap without."], "values": {"r²SCAN_gap_without_the_coupling_eV": 2.87, "r²SCAN_gap_with_the_coupling_eV": 2.72, "valence_top_at": "Γ", "conduction_bottom_at": "zone-boundary point k = (0, 0.5, 1)", "valence_split_off_energy_eV": 0.43, "valence_spin_splitting_meV": 0, "valence_spin_splitting_coefficient_α_eV_Å": 0, "conduction_spin_splitting_meV": 0, "conduction_spin_splitting_coefficient_α_eV_Å": 0}, "structure": {"cell": {"a": 4.579, "c": 23.722}, "sites": [["Rb", "3a", 0, 0, 0], ["Ac", "3b", 0, 0, 0.5], ["Se", "6c", 0, 0, 0.2371]], "relaxed_in": "r²SCAN+rVV10", "starting_structure": "a calculated one from the Alexandria database"}, "ground_state": {"method": "r²SCAN+rVV10", "program": "dft", "energy_above_hull_meV_per_atom": 0, "magnetic_order": "none"}, "notes_on_the_results": {"notes": ["Without the coupling, the valence edge at Γ has three levels within 144 meV. With it, the second pair of levels there lies 129 meV lower than the first, and the third 511 meV lower. That fits one threefold level which the crystal field has split, with a split-off energy of 430 meV, though the levels' orbitals weren't examined.", "Without the coupling, the conduction edge isn't a threefold level that lies clear of the other bands, so it gets no split-off energy."]}, "run_times": {"this_property": ["r²SCAN single point, 2 runs (4 atoms): 3 s (64 k-points) and 7 s (256 k-points) on 4 vCPUs.", "r²SCAN single point with band energies, 2 runs (4 atoms, 64 k-points): 4 s (bands at 13 k-points) and 7 s (bands at 48 k-points) on 4 vCPUs (Intel Xeon).", "r²SCAN+SOC single point with band energies (4 atoms, 64 k-points, with a search for the band edges over many further k-points): 37 s on 16 vCPUs (Intel Xeon).", "Together these used 11 vCPU-minutes."]}}